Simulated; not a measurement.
{"material": "amorphous Ga₀.₆Zr₀.₄O₁.₇ on Si₃Ge", "family": "amorphous insulators on silicon, germanium and other cubic channels", "design": {"channel": "Si3Ge", "host": "Ga", "guest": "Zr", "share": 0.4, "nitrogen": 0}, "what": "one periodic stack of amorphous Ga₀.₆Zr₀.₄O₁.₇ and Si₃Ge(001), with two interfaces", "formula": "Ga28Zr19Ge24O96Si64", "method": "A stack is periodic, with two abrupt interfaces on Si₃Ge(001), and has no native oxide, interlayer, hydrogen or fixed charge. The insulator has just enough extra anions to take the electrons of the faces' cut bonds. The channel is an unstrained, ordered cell of eight atoms, and not a random alloy. The insulator was melted and quenched between the faces by the learned potential PET-MAD, with every mass set to 25 u, under restraints that keep the channel whole, its back bonds free of anions, the anions apart and the film unpolarised. Then r²SCAN relaxed it for up to about eight steps at one k-point, with the channel's inner planes held, and lined up the two sides by the potentials at their atoms. The insulator's edges are medians over 6 cells of the glass alone, which PET-MAD quenched and r²SCAN relaxed. They are from PBE0 with 1/ε∞ of exact exchange, in one snapshot of PET-MAD's zero-point and 300 K vibrations. The channel's edges are HSE06's at r²SCAN's lattice, with the valence edge raised as spin–orbit coupling raises r²SCAN's. The code is our DFT code, but for the channel's lattice and spin–orbit shift and the glass's ε∞, which are VASP's.", "check_against_measurements": {"summary": "This method failed its check, against internal photoemission from one group on 12 channels and photoemission from seven groups on silicon. Between channels, a change in the insulator's conduction edge over the channel's valence edge was 0.68 eV off (root mean square), where 0.5 was allowed and predicting no change gives 0.70. A change of insulator was 0.69 eV off for electrons, against 0.64, and 0.87 for holes, against 0.92. Without silica, both were about twice as far off as predicting no change. Against internal photoemission, the conduction edges of insulators other than silica lay 0.5 eV too low on silicon, on average, and 0.5 eV too high on germanium. Barriers for holes were 0.7 eV too high on average, and Al₂O₃'s and HfO₂'s on silicon 0.9 to 2.3 eV too high. Nine of the alloy channels weren't compared, SiGe among them. The channel's gap, which the barrier for electrons subtracts, is unchecked, as are the density, the permittivity and the bonds.", "properties": {}}, "caveats": ["The potential feels no long-range field, and it sets where the ions near the interface end up, and so the interface's dipole. Melting eight pairs again in r²SCAN moved their mean barriers by up to 0.7 eV, and the standard errors leave that out.", "A stack has a gap if r²SCAN gives it over 0.3 eV at its one k-point. The others are averaged in, and the mean is unsound if they are the majority.", "By our own rule, a cell is partly crystallised if its cations' strongest Bragg peak is over half a perfect crystal's. Glassy ones have 0.15 to 0.4 of it, and some lie between.", "The hybrid's gaps of these glasses can miss those of real films by about 2 eV either way. Silica's is 9.9 eV against a measured 8.9 (Afanas'ev and Stesmans, 2000)."], "this_stack": {"electron_barrier_ev": 0.436, "hole_barrier_ev": 3.937, "r2scan_gap_at_one_k_point_ev": 0.838}, "mean_of_all_stacks": {"electron_barrier_ev": 0.639, "hole_barrier_ev": 3.735, "percent_with_a_gap": 90.0}, "partly_crystallised": false, "strongest_bragg_peak_of_the_cations": 0.211, "mean_atom_of_the_channel_faces": {"bonds_to_insulator_anions": 2.0, "bonds_to_insulator_cations": 0.0, "bonds_along_the_face": 0.0, "share_with_under_four_bonds": 0.0}, "largest_force_left_ev_angstrom": 0.057, "quench_ps": 14.1, "structure_from_learned_potential": {"lattice_angstrom": [[10.99, 0.0, 0.0], [0.0, 10.99, 0.0], [0.0, 0.0, 32.667]], "sites_fractional": [["Si", 0.0026, 0.975, 0.422], ["Si", 0.2732, 0.2771, 0.4257], ["Si", 0.026, 0.528, 0.42], ["Si", 0.2379, 0.7215, 0.4258], ["Si", 0.5302, 0.0198, 0.4178], ["Si", 0.7346, 0.2195, 0.4271], ["Si", 0.4782, 0.4827, 0.4238], ["Si", 0.7896, 0.7822, 0.4208], ["Ge", 0.1291, 0.375, 0.381], ["Si", 0.3808, 0.1336, 0.3818], ["Ge", 0.1348, 0.8638, 0.3797], ["Si", 0.3797, 0.6253, 0.3805], ["Ge", 0.6288, 0.3723, 0.3845], ["Si", 0.8877, 0.1253, 0.3836], ["Ge", 0.6373, 0.8762, 0.378], ["Si", 0.8862, 0.6352, 0.3786], ["Si", 0.0014, 0.2518, 0.3385], ["Ge", 0.2554, 0.0038, 0.3387], ["Si", 0.005, 0.7525, 0.3349], ["Ge", 0.253, 0.5028, 0.3367], ["Si", 0.503, 0.2529, 0.3377], ["Ge", 0.7596, 0.0078, 0.3365], ["Si", 0.5028, 0.7512, 0.3379], ["Ge", 0.7535, 0.5026, 0.3393], ["Si", 0.1236, 0.1264, 0.2944], ["Si", 0.3764, 0.3736, 0.2944], ["Si", 0.1236, 0.6264, 0.2944], ["Si", 0.3764, 0.8736, 0.2944], ["Si", 0.6236, 0.1264, 0.2944], ["Si", 0.8764, 0.3736, 0.2944], ["Si", 0.6236, 0.6264, 0.2944], ["Si", 0.8764, 0.8736, 0.2944], ["Si", 0.9986, 0.0014, 0.2532], ["Si", 0.2514, 0.2486, 0.2532], ["Si", 0.9986, 0.5014, 0.2532], ["Si", 0.2514, 0.7486, 0.2532], ["Si", 0.4986, 0.0014, 0.2532], ["Si", 0.7514, 0.2486, 0.2532], ["Si", 0.4986, 0.5014, 0.2532], ["Si", 0.7514, 0.7486, 0.2532], ["Ge", 0.1236, 0.3736, 0.2112], ["Si", 0.3764, 0.1264, 0.2112], ["Ge", 0.1236, 0.8736, 0.2112], ["Si", 0.3764, 0.6264, 0.2112], ["Ge", 0.6236, 0.3736, 0.2112], ["Si", 0.8764, 0.1264, 0.2112], ["Ge", 0.6236, 0.8736, 0.2112], ["Si", 0.8764, 0.6264, 0.2112], ["Si", 0.9986, 0.2486, 0.1682], ["Ge", 0.2514, 0.0014, 0.1682], ["Si", 0.9986, 0.7486, 0.1682], ["Ge", 0.2514, 0.5014, 0.1682], ["Si", 0.4986, 0.2486, 0.1682], ["Ge", 0.7514, 0.0014, 0.1682], ["Si", 0.4986, 0.7486, 0.1682], ["Ge", 0.7514, 0.5014, 0.1682], ["Si", 0.1236, 0.1264, 0.1262], ["Si", 0.3764, 0.3736, 0.1262], ["Si", 0.1236, 0.6264, 0.1262], ["Si", 0.3764, 0.8736, 0.1262], ["Si", 0.6236, 0.1264, 0.1262], ["Si", 0.8764, 0.3736, 0.1262], ["Si", 0.6236, 0.6264, 0.1262], ["Si", 0.8764, 0.8736, 0.1262], ["Si", 0.9969, 0.0031, 0.0838], ["Si", 0.2509, 0.2486, 0.0855], ["Si", 0.9966, 0.4994, 0.0858], ["Si", 0.2515, 0.7522, 0.0856], ["Si", 0.4979, 0.9992, 0.0852], ["Si", 0.7508, 0.2496, 0.0819], ["Si", 0.5026, 0.4953, 0.0848], ["Si", 0.7488, 0.7527, 0.0859], ["Ge", 0.114, 0.3635, 0.0448], ["Si", 0.3757, 0.1251, 0.044], ["Ge", 0.1216, 0.8731, 0.043], ["Si", 0.3801, 0.6269, 0.047], ["Ge", 0.6171, 0.3685, 0.0377], ["Si", 0.8805, 0.128, 0.0389], ["Ge", 0.618, 0.8688, 0.0431], ["Si", 0.8735, 0.6291, 0.046], ["Si", 0.0213, 0.2323, 0.9949], ["Ge", 0.2326, 0.0187, 0.9997], ["Si", 0.0183, 0.7247, 0.0045], ["Ge", 0.2343, 0.5116, 0.0099], ["Si", 0.5101, 0.2149, 0.9968], ["Ge", 0.7326, 0.0083, 0.0], ["Si", 0.5125, 0.7249, 0.0016], ["Ge", 0.7345, 0.525, 0.0009], ["Zr", 0.4982, 0.5774, 0.762], ["Zr", 0.8745, 0.2276, 0.8427], ["O", 0.6386, 0.5787, 0.7156], ["O", 0.4379, 0.2278, 0.9539], ["Ga", 0.1162, 0.3507, 0.7961], ["Zr", 0.3603, 0.0829, 0.5754], ["O", 0.4074, 0.5207, 0.7029], ["O", 0.607, 0.7207, 0.7865], ["O", 0.3843, 0.7072, 0.6513], ["Ga", 0.879, 0.0889, 0.65], ["O", 0.1752, 0.9558, 0.7906], ["O", 0.9548, 0.4772, 0.4606], ["O", 0.0595, 0.1251, 0.6431], ["O", 0.5218, 0.2063, 0.7032], ["O", 0.057, 0.3378, 0.8512], ["O", 0.456, 0.232, 0.5822], ["Zr", 0.0629, 0.5785, 0.7417], ["Ga", 0.0468, 0.0983, 0.576], ["Zr", 0.0618, 0.0718, 0.7522], ["O", 0.5939, 0.3764, 0.6513], ["O", 0.0359, 0.3738, 0.6291], ["O", 0.1943, 0.0391, 0.7093], ["O", 0.6989, 0.0041, 0.5407], ["Ga", 0.9158, 0.4298, 0.9251], ["Ga", 0.1552, 0.2113, 0.8623], ["O", 0.8893, 0.8851, 0.4363], ["Ga", 0.6722, 0.2442, 0.6776], ["Zr", 0.921, 0.7292, 0.8142], ["O", 0.4614, 0.3836, 0.7646], ["O", 0.8191, 0.4944, 0.6094], ["O", 0.2822, 0.4569, 0.9626], ["O", 0.7167, 0.0707, 0.6702], ["O", 0.7695, 0.1085, 0.8687], ["Zr", 0.3754, 0.1068, 0.696], ["Zr", 0.8392, 0.4219, 0.5011], ["O", 0.6157, 0.6297, 0.9876], ["O", 0.0285, 0.0991, 0.8675], ["O", 0.4751, 0.7061, 0.8757], ["O", 0.721, 0.5499, 0.5236], ["O", 0.3037, 0.4566, 0.874], ["O", 0.3003, 0.1523, 0.8765], ["Zr", 0.5343, 0.5633, 0.661], ["Ga", 0.6199, 0.6537, 0.4905], ["Zr", 0.7938, 0.1487, 0.5358], ["Zr", 0.3637, 0.8222, 0.9093], ["O", 0.1317, 0.5744, 0.6794], ["O", 0.1922, 0.1494, 0.5513], ["O", 0.3575, 0.6215, 0.8042], ["O", 0.2913, 0.761, 0.4697], ["Ga", 0.7087, 0.5829, 0.5786], ["O", 0.0929, 0.0142, 0.4584], ["O", 0.5694, 0.5233, 0.8333], ["Ga", 0.7581, 0.0036, 0.7209], ["Zr", 0.5677, 0.2207, 0.7695], ["O", 0.7251, 0.7533, 0.5806], ["O", 0.643, 0.0406, 0.7604], ["O", 0.1878, 0.7276, 0.7323], ["Zr", 0.9753, 0.549, 0.6433], ["O", 0.2124, 0.2407, 0.4688], ["O", 0.9778, 0.7757, 0.9603], ["O", 0.4766, 0.9411, 0.4538], ["O", 0.0951, 0.6814, 0.8012], ["Zr", 0.6775, 0.9783, 0.8952], ["O", 0.8385, 0.2662, 0.6595], ["O", 0.1316, 0.6208, 0.4366], ["O", 0.7144, 0.8405, 0.723], ["O", 0.9719, 0.2991, 0.9547], ["O", 0.6143, 0.7405, 0.6525], ["Ga", 0.7735, 0.6832, 0.7172], ["Ga", 0.2371, 0.7067, 0.6777], ["O", 0.7329, 0.3178, 0.8091], ["O", 0.9323, 0.4828, 0.705], ["O", 0.709, 0.2886, 0.5707], ["O", 0.051, 0.247, 0.72], ["Ga", 0.4816, 0.8483, 0.6471], ["O", 0.3169, 0.0506, 0.6365], ["O", 0.7205, 0.2763, 0.7322], ["Ga", 0.1651, 0.9933, 0.6526], ["O", 0.2246, 0.6953, 0.9155], ["O", 0.5079, 0.1568, 0.8242], ["O", 0.9209, 0.3488, 0.5455], ["O", 0.9424, 0.1894, 0.7852], ["O", 0.7746, 0.2588, 0.4765], ["O", 0.292, 0.983, 0.9493], ["O", 0.4185, 0.7369, 0.7407], ["Ga", 0.6285, 0.7005, 0.8431], ["O", 0.0461, 0.5342, 0.9135], ["O", 0.8526, 0.6839, 0.6674], ["O", 0.632, 0.1162, 0.4372], ["Ga", 0.4033, 0.8571, 0.4931], ["Zr", 0.0791, 0.9363, 0.8468], ["Ga", 0.3843, 0.1043, 0.9222], ["Ga", 0.4119, 0.5584, 0.8536], ["O", 0.9992, 0.7872, 0.8721], ["O", 0.9459, 0.906, 0.8039], ["O", 0.5074, 0.93, 0.599], ["O", 0.1249, 0.1326, 0.9831], ["O", 0.884, 0.9144, 0.6314], ["O", 0.557, 0.5249, 0.5956], ["O", 0.8271, 0.3774, 0.8798], ["O", 0.5293, 0.5405, 0.4658], ["Zr", 0.893, 0.3299, 0.7376], ["Ga", 0.5676, 0.3468, 0.595], ["O", 0.1938, 0.197, 0.8031], ["O", 0.6227, 0.1241, 0.9878], ["O", 0.2014, 0.4438, 0.7574], ["O", 0.9224, 0.0283, 0.7146], ["O", 0.4687, 0.9388, 0.6955], ["Zr", 0.544, 0.8724, 0.7526], ["Ga", 0.2188, 0.5177, 0.9163], ["O", 0.2754, 0.2798, 0.6853], ["O", 0.1203, 0.6214, 0.9955], ["O", 0.1128, 0.9522, 0.5917], ["O", 0.3767, 0.3804, 0.4367], ["O", 0.8874, 0.1455, 0.593], ["Ga", 0.8681, 0.3272, 0.6035], ["Ga", 0.0259, 0.8275, 0.6133], ["Ga", 0.0514, 0.7041, 0.9171], ["O", 0.4897, 0.9837, 0.9014], ["O", 0.4422, 0.782, 0.9633], ["Ga", 0.6119, 0.8716, 0.5585], ["O", 0.9766, 0.4389, 0.7805], ["O", 0.0116, 0.6717, 0.6011], ["O", 0.4173, 0.903, 0.7978], ["O", 0.7406, 0.72, 0.4619], ["Ga", 0.728, 0.456, 0.8408], ["O", 0.369, 0.9715, 0.5305], ["O", 0.1368, 0.8304, 0.6583], ["Ga", 0.1256, 0.1295, 0.4964], ["Zr", 0.3542, 0.072, 0.8161], ["Zr", 0.2719, 0.7758, 0.7835], ["O", 0.9716, 0.1071, 0.5224], ["Ga", 0.3309, 0.3856, 0.7256], ["O", 0.7526, 0.9557, 0.9495], ["Ga", 0.7682, 0.7933, 0.6346], ["O", 0.3904, 0.1247, 0.758], ["O", 0.2552, 0.8981, 0.8629], ["O", 0.7866, 0.6142, 0.8395], ["Ga", 0.1108, 0.2741, 0.6672], ["O", 0.5347, 0.7708, 0.52], ["O", 0.7046, 0.8367, 0.8618], ["O", 0.8, 0.509, 0.9531], ["O", 0.8968, 0.6731, 0.7551]]}, "structure_after_r2scan": {"lattice_angstrom": [[10.99, 0.0, 0.0], [0.0, 10.99, 0.0], [0.0, 0.0, 32.667]], "sites_fractional": [["Si", 0.9933, 0.9756, 0.4196], ["Si", 0.2694, 0.2793, 0.4227], ["Si", 0.02, 0.5308, 0.4182], ["Si", 0.232, 0.7241, 0.4231], ["Si", 0.5261, 0.0231, 0.4164], ["Si", 0.7279, 0.2254, 0.4244], ["Si", 0.4733, 0.485, 0.4215], ["Si", 0.7829, 0.7815, 0.4186], ["Ge", 0.1234, 0.377, 0.3802], ["Si", 0.3775, 0.135, 0.381], ["Ge", 0.1294, 0.8668, 0.3786], ["Si", 0.376, 0.628, 0.3797], ["Ge", 0.6243, 0.3758, 0.383], ["Si", 0.8832, 0.1295, 0.3833], ["Ge", 0.631, 0.8775, 0.3774], ["Si", 0.8819, 0.6367, 0.3773], ["Si", 0.9997, 0.251, 0.3376], ["Ge", 0.2546, 0.0038, 0.3377], ["Si", 0.0038, 0.7518, 0.3341], ["Ge", 0.2517, 0.5029, 0.3361], ["Si", 0.5011, 0.252, 0.3368], ["Ge", 0.7582, 0.0075, 0.3362], ["Si", 0.501, 0.7505, 0.3369], ["Ge", 0.7526, 0.5027, 0.338], ["Si", 0.1236, 0.1264, 0.2944], ["Si", 0.3764, 0.3736, 0.2944], ["Si", 0.1236, 0.6264, 0.2944], ["Si", 0.3764, 0.8736, 0.2944], ["Si", 0.6236, 0.1264, 0.2944], ["Si", 0.8764, 0.3736, 0.2944], ["Si", 0.6236, 0.6264, 0.2944], ["Si", 0.8764, 0.8736, 0.2944], ["Si", 0.9986, 0.0014, 0.2532], ["Si", 0.2514, 0.2486, 0.2532], ["Si", 0.9986, 0.5014, 0.2532], ["Si", 0.2514, 0.7486, 0.2532], ["Si", 0.4986, 0.0014, 0.2532], ["Si", 0.7514, 0.2486, 0.2532], ["Si", 0.4986, 0.5014, 0.2532], ["Si", 0.7514, 0.7486, 0.2532], ["Ge", 0.1236, 0.3736, 0.2112], ["Si", 0.3764, 0.1264, 0.2112], ["Ge", 0.1236, 0.8736, 0.2112], ["Si", 0.3764, 0.6264, 0.2112], ["Ge", 0.6236, 0.3736, 0.2112], ["Si", 0.8764, 0.1264, 0.2112], ["Ge", 0.6236, 0.8736, 0.2112], ["Si", 0.8764, 0.6264, 0.2112], ["Si", 0.9986, 0.2486, 0.1682], ["Ge", 0.2514, 0.0014, 0.1682], ["Si", 0.9986, 0.7486, 0.1682], ["Ge", 0.2514, 0.5014, 0.1682], ["Si", 0.4986, 0.2486, 0.1682], ["Ge", 0.7514, 0.0014, 0.1682], ["Si", 0.4986, 0.7486, 0.1682], ["Ge", 0.7514, 0.5014, 0.1682], ["Si", 0.1236, 0.1264, 0.1262], ["Si", 0.3764, 0.3736, 0.1262], ["Si", 0.1236, 0.6264, 0.1262], ["Si", 0.3764, 0.8736, 0.1262], ["Si", 0.6236, 0.1264, 0.1262], ["Si", 0.8764, 0.3736, 0.1262], ["Si", 0.6236, 0.6264, 0.1262], ["Si", 0.8764, 0.8736, 0.1262], ["Si", 0.9961, 0.0033, 0.0839], ["Si", 0.2499, 0.249, 0.0848], ["Si", 0.9971, 0.498, 0.0855], ["Si", 0.2522, 0.7506, 0.0855], ["Si", 0.4971, 0.9989, 0.085], ["Si", 0.7495, 0.2493, 0.0815], ["Si", 0.5003, 0.4951, 0.084], ["Si", 0.7469, 0.7538, 0.086], ["Ge", 0.114, 0.3635, 0.0426], ["Si", 0.3736, 0.123, 0.0431], ["Ge", 0.1207, 0.8712, 0.0435], ["Si", 0.3745, 0.6226, 0.0449], ["Ge", 0.6145, 0.3669, 0.0364], ["Si", 0.8771, 0.1255, 0.038], ["Ge", 0.6143, 0.8676, 0.0419], ["Si", 0.87, 0.6271, 0.047], ["Si", 0.0173, 0.2297, 0.9945], ["Ge", 0.226, 0.0178, 0.0], ["Si", 0.0144, 0.7227, 0.0066], ["Ge", 0.2302, 0.5097, 0.005], ["Si", 0.5088, 0.2107, 0.9961], ["Ge", 0.7292, 0.0059, 0.9991], ["Si", 0.5072, 0.7226, 0.0011], ["Ge", 0.7293, 0.5284, 0.002], ["Zr", 0.4708, 0.5874, 0.7611], ["Zr", 0.8699, 0.2291, 0.8506], ["O", 0.6107, 0.5869, 0.7163], ["O", 0.4332, 0.2257, 0.9531], ["Ga", 0.1317, 0.4008, 0.8151], ["Zr", 0.3393, 0.0879, 0.5748], ["O", 0.3786, 0.5297, 0.7022], ["O", 0.5816, 0.7266, 0.787], ["O", 0.3505, 0.7174, 0.6526], ["Ga", 0.8476, 0.0968, 0.6422], ["O", 0.156, 0.9851, 0.7953], ["O", 0.9467, 0.4804, 0.459], ["O", 0.0195, 0.1294, 0.6487], ["O", 0.5026, 0.2107, 0.6995], ["O", 0.042, 0.3411, 0.8643], ["O", 0.4342, 0.2373, 0.582], ["Zr", 0.041, 0.5945, 0.7497], ["Ga", 0.0203, 0.0874, 0.5668], ["Zr", 0.0345, 0.0792, 0.7549], ["O", 0.5678, 0.3869, 0.6507], ["O", 0.0055, 0.3835, 0.6337], ["O", 0.1711, 0.0523, 0.7108], ["O", 0.6726, 0.0138, 0.54], ["Ga", 0.9037, 0.428, 0.9267], ["Ga", 0.1451, 0.2144, 0.8694], ["O", 0.8808, 0.8856, 0.4341], ["Ga", 0.6549, 0.2573, 0.6773], ["Zr", 0.8905, 0.7455, 0.8214], ["O", 0.4409, 0.3942, 0.7619], ["O", 0.7961, 0.5076, 0.61], ["O", 0.2684, 0.4562, 0.9551], ["O", 0.7063, 0.0784, 0.6734], ["O", 0.7524, 0.1116, 0.8709], ["Zr", 0.3466, 0.1203, 0.6948], ["Zr", 0.8253, 0.4354, 0.4988], ["O", 0.6113, 0.6304, 0.9854], ["O", 0.0184, 0.1027, 0.8725], ["O", 0.4614, 0.7016, 0.8761], ["O", 0.707, 0.5604, 0.5236], ["O", 0.2542, 0.4704, 0.862], ["O", 0.288, 0.1391, 0.8793], ["Zr", 0.5068, 0.5701, 0.6608], ["Ga", 0.6082, 0.6614, 0.4888], ["Zr", 0.7682, 0.157, 0.532], ["Zr", 0.3472, 0.8186, 0.9107], ["O", 0.1017, 0.5904, 0.6864], ["O", 0.17, 0.1418, 0.5472], ["O", 0.3391, 0.6371, 0.8055], ["O", 0.2832, 0.7683, 0.4669], ["Ga", 0.6862, 0.593, 0.5784], ["O", 0.0855, 0.0102, 0.4563], ["O", 0.5469, 0.5159, 0.8327], ["Ga", 0.7408, 0.0048, 0.7225], ["Zr", 0.5462, 0.2313, 0.7645], ["O", 0.7003, 0.763, 0.5825], ["O", 0.6167, 0.0499, 0.7583], ["O", 0.1624, 0.7467, 0.7384], ["Zr", 0.9468, 0.5536, 0.6511], ["O", 0.2057, 0.2409, 0.4655], ["O", 0.9681, 0.7835, 0.9641], ["O", 0.4726, 0.9482, 0.4534], ["O", 0.0695, 0.703, 0.8062], ["Zr", 0.6687, 0.9736, 0.8956], ["O", 0.7982, 0.2685, 0.6471], ["O", 0.127, 0.6222, 0.4342], ["O", 0.6843, 0.8447, 0.7222], ["O", 0.9675, 0.2957, 0.9534], ["O", 0.5819, 0.746, 0.6522], ["Ga", 0.7478, 0.6878, 0.7226], ["Ga", 0.2105, 0.721, 0.6838], ["O", 0.7452, 0.3354, 0.8078], ["O", 0.9082, 0.4892, 0.7154], ["O", 0.6852, 0.2973, 0.5664], ["O", 0.0048, 0.2517, 0.7238], ["Ga", 0.4494, 0.8547, 0.6477], ["O", 0.2832, 0.0652, 0.6358], ["O", 0.7059, 0.2905, 0.7312], ["Ga", 0.1334, 0.0064, 0.6549], ["O", 0.2074, 0.6943, 0.9154], ["O", 0.4939, 0.18, 0.8212], ["O", 0.9023, 0.3605, 0.5444], ["O", 0.9295, 0.1933, 0.7929], ["O", 0.7614, 0.2724, 0.4738], ["O", 0.2823, 0.9752, 0.9483], ["O", 0.393, 0.7481, 0.7407], ["Ga", 0.6089, 0.7037, 0.8434], ["O", 0.0216, 0.5421, 0.9111], ["O", 0.8197, 0.6867, 0.6715], ["O", 0.6297, 0.1185, 0.4353], ["Ga", 0.3917, 0.8655, 0.4912], ["Zr", 0.0653, 0.9396, 0.8507], ["Ga", 0.381, 0.097, 0.924], ["Ga", 0.3923, 0.5595, 0.8521], ["O", 0.9765, 0.7961, 0.8771], ["O", 0.9273, 0.9193, 0.8109], ["O", 0.4807, 0.9372, 0.5998], ["O", 0.1214, 0.1311, 0.9805], ["O", 0.855, 0.9163, 0.6331], ["O", 0.5346, 0.5322, 0.5944], ["O", 0.8026, 0.3764, 0.8834], ["O", 0.525, 0.5432, 0.4636], ["Zr", 0.8717, 0.3462, 0.7551], ["Ga", 0.5459, 0.3546, 0.594], ["O", 0.1964, 0.2387, 0.8132], ["O", 0.6181, 0.1185, 0.9832], ["O", 0.1882, 0.4673, 0.7633], ["O", 0.9039, 0.0033, 0.7263], ["O", 0.4392, 0.9503, 0.695], ["Zr", 0.5173, 0.8812, 0.7516], ["Ga", 0.1893, 0.5194, 0.9124], ["O", 0.2382, 0.2916, 0.6885], ["O", 0.1118, 0.6188, 0.992], ["O", 0.0799, 0.9547, 0.5927], ["O", 0.3722, 0.3821, 0.4345], ["O", 0.8691, 0.1399, 0.5863], ["Ga", 0.8426, 0.3451, 0.5989], ["Ga", 0.9998, 0.8301, 0.6176], ["Ga", 0.0329, 0.7087, 0.9207], ["O", 0.4808, 0.9771, 0.8999], ["O", 0.4348, 0.7751, 0.9616], ["Ga", 0.5881, 0.8805, 0.559], ["O", 0.9794, 0.4576, 0.793], ["O", 0.9882, 0.6727, 0.6083], ["O", 0.395, 0.9257, 0.7963], ["O", 0.7337, 0.7157, 0.4594], ["Ga", 0.7092, 0.4578, 0.8441], ["O", 0.3614, 0.9788, 0.5297], ["O", 0.1117, 0.8431, 0.6614], ["Ga", 0.1102, 0.1343, 0.4913], ["Zr", 0.3376, 0.1, 0.8152], ["Zr", 0.2512, 0.7941, 0.7902], ["O", 0.9486, 0.1168, 0.5146], ["Ga", 0.2991, 0.3986, 0.7274], ["O", 0.748, 0.9483, 0.9481], ["Ga", 0.7387, 0.7965, 0.638], ["O", 0.3647, 0.1499, 0.7563], ["O", 0.2375, 0.8677, 0.8579], ["O", 0.7607, 0.6163, 0.8431], ["Ga", 0.0691, 0.279, 0.6724], ["O", 0.5223, 0.7779, 0.5185], ["O", 0.7004, 0.8395, 0.8568], ["O", 0.795, 0.5155, 0.9539], ["O", 0.8677, 0.6855, 0.7616]]}, "definitions": "The barrier for holes is the channel's valence edge less the insulator's, and that for electrons is the insulator's conduction edge less the channel's. By our own rule, the glass's valence edge passes over one filled level for every 20 anions, which in oxides usually puts it 0.2 to 0.7 eV under the highest, and with nitrogen can put it further. Its conduction edge passes over up to as many empty levels that are spread over fewer than ten atoms.", "run_times": ["r²SCAN and HSE06 on the channel's crystal in our DFT code (8 atoms): 120 s on 16 vCPUs (Intel Xeon).", "melt, quench and vibrations of the glass with PET-MAD, 6 runs (108 atoms): 845 to 2,530 s each on 4 vCPUs (AMD EPYC, Intel Xeon).", "r²SCAN relaxation of the glass in our DFT code, 6 runs (108 atoms): 100 to 278 s each on 16 vCPUs (AMD EPYC, Intel Xeon).", "levels of the glass in our DFT code, once with HSE06 and twice with dielectric-dependent PBE0, 6 runs (108 atoms): 224 to 487 s each on 16 vCPUs (AMD EPYC, Intel Xeon).", "melt and quench of the insulator on the channel with PET-MAD, 10 runs (231 atoms): 734 to 1,105 s each on 16 vCPUs (AMD EPYC, Intel Xeon).", "r²SCAN relaxation of the stack in our DFT code, 10 runs (231 atoms): 172 to 431 s each on 16 vCPUs (Intel Xeon)."]}